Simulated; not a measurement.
{"formula": "CaInSn2", "space_group": "P4/mmm", "property": "plasma frequency and Fermi velocity", "method": {"name": "r²SCAN", "program": "The DFT code and BoltzTraP2 26.3.1", "known_error": "In our tests on 28 metals, its plasma frequencies missed the measured ones by 13% in the median and were mostly too high, most of all in the magnets Fe and FeSn, at 1.7 and 2.6 times the measured."}, "notes": ["BoltzTraP2 interpolated the bands from 1155 irreducible k-points. The sums over the Fermi surface are at 300 K, without spin–orbit coupling. The plasma frequency is Drude's, unscreened. All electrons are taken to have one mean free path λ, which isn't calculated. Correlations that make electrons heavier are left out.", "The remaining notes are on the crystal's structure and ground state.", "r²SCAN puts grey tin, the reference for Sn, about 0.1 eV per atom too far below white tin, the metal (against the real difference in Mehl et al., arXiv:2010.07168). So a metal's formation energy can be about 0.1 eV too high for each Sn atom, as our fit to measured intermetallics also finds, with a wide scatter. That changes its energy above the hull only where elemental Sn is a competing phase."], "structure": {"cell": {"a": 4.791, "c": 4.589}, "sites": [["Ca", "1a", 0, 0, 0], ["In", "1c", 0.5, 0.5, 0], ["Sn", "2e", 0, 0.5, 0.5]], "relaxed_in": "r²SCAN", "starting_structure": "a calculated one from the Alexandria database"}, "values": {"plasma_frequency_eV": 7.29, "rms_fermi_velocity_1e5_m_per_s": 10.7, "resistivity_times_mean_free_path_1e-16_ohm_m2": 11.1, "lowest_plasma_frequency_eV": 6.18, "highest_plasma_frequency_eV": 7.79, "resistivity_times_mean_free_path_along_best_axis_1e-16_ohm_m2": 9.92, "resistivity_times_mean_free_path_along_worst_axis_1e-16_ohm_m2": 14.3}, "ground_state": {"method": "r²SCAN", "program": "dft", "energy_above_hull_meV_per_atom": 47, "magnetic_order": "none"}, "notes_on_the_results": {"notes": ["The plasma frequency is 7.79 eV in the ab plane and 6.18 along c, with a root mean square of 7.29. On their own k-mesh, these sums have 0.47 states per eV and atom at the Fermi level.", "The resistivity times λ is 9.92 × 10⁻¹⁶ Ω m² in the ab plane and 14.3 along c, with a harmonic mean of 11.1."]}, "run_times": {"this_property": ["r²SCAN single point with band energies, 6 runs (4 atoms, 384 k-points): from 9 s (bands at 80 k-points) to 18 s (bands at 320 k-points) on 4 vCPUs (AMD EPYC), summing to 86 s.", "r²SCAN single point with band energies (4 atoms, 384 k-points, bands at 1,155 k-points): 7 s on 16 vCPUs (AMD EPYC).", "BoltzTraP2, band interpolation and Boltzmann transport, 4 runs (4 atoms): from 8 s (3 bands, 80 irreducible k-points) to 17 s (4 bands, 1,155 irreducible k-points) on 4 vCPUs (AMD EPYC), summing to 44 s.", "Together these used 11 vCPU-minutes."]}}